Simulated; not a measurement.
{"formula": "Sb2S3", "space_group": "C2/m", "property": "point defect", "of": {"defect": "S on Sb's site", "site": ["Sb", "4i", 0.1284, 0, 0.4894]}, "method": {"name": "DD-RSH-CAM supercell at one k-point, with the atoms held where r²SCAN+rVV10 left them after a search in PBEsol, and corrected for its size", "program": "VASP 6.6.1, with our DFT code for the band gap and the permittivities, and pydefect 0.10.1 for the correction"}, "notes": ["VASP then ran DD-RSH-CAM on four of the defect's structures and on the perfect cell, with the atoms held. Those are the states that were stable in r²SCAN or might become so, and the hybrid hasn't tested any other charge. The valence-band top is the perfect cell's highest level, moved by r²SCAN's step from its k-point to the true top, and the gap of 1.7 eV is DD-RSH-CAM's by our DFT code. These values leave out spin–orbit coupling, which narrows the ground state's gap by 0.04 eV. DD-RSH-CAM's share of exact exchange falls from 100% at short range to 12% at long range, which is the inverse of the crystal's electronic permittivity, and is half way between at 0.4 Å.", "Only the nearest neighbours are listed, so longer bonds may be left out.", "The remaining notes are on the crystal's structure and ground state.", "The gap in r²SCAN+rVV10 is typically 20 to 30% too narrow, by our tests."], "caution": "Some of these results are doubtful; see the notes after them.", "structure": {"cell": {"a": 13.762, "b": 3.805, "c": 11.176, "beta": 80.95}, "sites": [["Sb", "4i", 0.1284, 0, 0.4894], ["Sb", "4i", 0.2847, 0, 0.8319], ["S", "4i", 0.1342, 0, 1.0729], ["S", "4i", 0.2925, 0, 0.3682], ["S", "4i", 0.4263, 0, 0.6556]], "relaxed_in": "r²SCAN+rVV10", "starting_structure": "a guess, made by putting other elements into a known structure and scaling its cell"}, "values": {"host_band_gap_eV": 1.75, "stable_charges": [1, -1], "transition_levels": [{"charges": "+1/-1", "above_valence_band_eV": 0.75, "below_conduction_band_eV": 1.0}]}, "ground_state": {"method": "r²SCAN+rVV10", "program": "our DFT code", "energy_above_hull_meV_per_atom": 50, "magnetic_order": "none"}, "notes_on_the_results": {"notes": ["Charges from +1 to −1 were calculated, in a supercell of 50 atoms whose images lie 11.2 Å apart. There, at one mean-value k-point, away from Γ, VASP relaxed ten defect structures with PBEsol, and then, with r²SCAN+rVV10, the best at each charge that the defect held. A relaxation stops, often at its first step in the second functional, once it is predicted to gain under 4 meV more in the first or 8 meV in the second, and that gain is counted. One that runs out of steps may have up to 50 meV left. The size correction (after Kumagai and Oba) uses a static permittivity of 9 to 70 by axis. Of two sites it is on the one that is lowest at a charge of +1, by 0.12 eV in PBEsol. Its other charges were started only there, and on another site its levels may differ.", "As the Fermi level rises through the gap, the defect's charge goes from +1 to −1. (+1/−1) lies 0.75 eV above the valence-band top and 1.00 eV below the conduction-band bottom. It takes more than one electron at once (negative U), and there the charge 0 lies 0.25 eV higher.", "Counting from the valence-band top, the study from r²SCAN+rVV10's energies, in HSE06's gap of 1.6 eV, has (+1/−1) at 0.61 eV. That puts (+1/−1) 1.00 eV below HSE06's conduction-band bottom.", "At a charge of +1, it has 3 S at 2.04 to 2.11 Å, where Sb had 5 S at 2.44 to 2.81 Å (of which 2 S are now 3.29 Å away), and lies 0.7 Å off the site. At a charge of −1, it has 2 S at 2.07 Å, where Sb had 5 S at 2.44 to 2.81 Å (of which 3 S are now 3.18 to 3.28 Å away), and lies 0.7 Å off the site.", "At a charge of −1, DD-RSH-CAM leaves a force of 0.7 eV/Å, net of any in the perfect cell, on an atom, so that state might gain up to some tenths of an eV by relaxing.", "The remaining notes are on the crystal's structure and ground state.", "The crystal's relaxation moved far from the starting structure.", "Started from a learned potential's guess instead, DFT relaxes the crystal into another form, with space group C2/m and 26.08 Å³ per atom, which is 12 meV per atom lower.", "The crystal lies 50 meV per atom above another structure of this formula, one from the Materials Project in space group Pnma."], "on_the_method": {"known_error": "This sort of defect wasn't checked systematically, but donors' levels deeper than 0.1 eV were 0.4 eV from measured ones on average, and anion vacancies' 0.2 eV."}}, "run_times": {"this_property": ["Our DFT code, r²SCAN DFPT permittivity and Born charges with their ground state (10 atoms, 96 k-points, further k-points of its own for the field's response): 35 s on 16 vCPUs (AMD EPYC).", "Our DFT code, RPA@r²SCAN dielectric matrix at one q-point with its ground state (10 atoms, 3 k-points, 1,206 empty bands, 150 eV screening cutoff): 23 s on 16 vCPUs (AMD EPYC).", "Our DFT code, DD-RSH-CAM single point (10 atoms, 60 k-points): 94 s on 16 vCPUs (Intel Xeon).", "Our DFT code, DD-RSH-CAM's screened stand-in single point with band energies (10 atoms, 60 k-points, bands at 3 k-points): 2.7 min on 16 vCPUs (AMD EPYC).", "Our DFT code, r²SCAN single point, 2 runs (10 atoms): 7 s (36 k-points) and 14 s (144 k-points) on 4 vCPUs (AMD EPYC).", "Our DFT code, r²SCAN single point with band energies (10 atoms, 36 k-points, bands at 98 k-points): 6 s on 16 vCPUs (AMD EPYC).", "Our DFT code, r²SCAN single point with band energies, 2 runs (10 atoms, 36 k-points): 9 s (bands at 15 k-points) and 12 s (bands at 31 k-points) on 4 vCPUs (AMD EPYC).", "Our DFT code, HSE06 single point with band energies (10 atoms, 60 k-points, bands at 3 k-points): 2.5 min on 16 vCPUs (AMD EPYC).", "Our DFT code, r²SCAN single point with band energies (10 atoms, 96 k-points, bands at 4 k-points): 12 s on 4 vCPUs (Intel Xeon).", "Our DFT code, r²SCAN DFPT Γ-point phonons, permittivity and Born charges with their ground state (10 atoms, 96 k-points, further k-points of its own for the field's response): 47 s on 16 vCPUs (AMD EPYC).", "Our DFT code, r²SCAN DFPT Γ-point phonons with their ground state (10 atoms, 405 k-points): 82 s on 16 vCPUs (AMD EPYC).", "pydefect, finite-size charge corrections, 18 runs: 2 to 5 s each on 4 vCPUs (AMD EPYC), summing to 48 s.", "Its runs, timed or not, include those on the perfect crystal, and the semilocal search for the defect's structures."]}}